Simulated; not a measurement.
{"step": "Ta(CH3O)2(NH2)* + H* → Ta(CH3O)(NH2)* + CH3OH*", "face": "ε-TaN(10-11)", "about": "Part of a network of reactions for the thermal atomic layer deposition of TaN on itself. The slab was cut from the crystal at rev-vdW-DF2's lattice (a = 5.210, c = 2.913 Å), and is 9.2 Å thick, with its lowest 58% of atoms held and N outermost. In rev-vdW-DF2 it had the lowest surface energy of 12 endings with the film's own formula, of 4 low-index faces that aren't polar, each in its smallest cell. In rev-vdW-DF2's tests of this slab with Cl, CO and an adatom, a finer k-mesh than the energies' moved an energy of adsorption by up to 0.02 eV (0.7%), a wider cell (where the site was the same) by 0.006 eV (0.3%), and more held layers by 0.03 eV (1.1%), where the percentages are of those energies' mean size. Vibrations are taken on a rigid slab, so by the reduced mass the stretch of a bond to one of its N, other than H's, can be a quarter or more too low. The film is taken to be this form of the crystal, though it may grow in another, or be amorphous.", "method": "Plane-wave PAW DFT in our DFT code. rev-vdW-DF2 made the structures and vibrations, from starts that learned potentials proposed, and r²SCAN+rVV10, optB88-vdW and RPBE are single points on those structures. optB88-vdW is close kin to rev-vdW-DF2, so their agreement shows little, and RPBE has no dispersion, so it binds large fragments too weakly. A star marks what is adsorbed. Each fragment is alone in its cell on a clean face, where a film that grows is crowded and rough. Energies are electronic, with no zero-point energy unless they say so. The slab is Ta48N48, with its lowest 56 atoms held, in a cell of 1.12 nm² by 27.5 Å, with a dipole correction. Its k-mesh is 2×2 shifted for structures and 3×3 shifted for energies, which are extrapolated from a Gaussian smearing of 0.2 eV. Each energy had a search for lower electronic states. rev-vdW-DF2's also tested for a magnet, and the other methods have spin only where it found one. Wavenumbers are with the slab held still, so by the reduced mass the stretch of a bond to one of its atoms is too low, by up to about half where that atom is much the lighter. Reactants and products are each at their lowest found, and apart, from runs that aren't among those timed here. Atoms count as bonded within 1.22 times the sum of their covalent radii plus 0.1 Å, and hollows of different stacking aren't told apart.", "search": "The learned potential PET-MAD began 36 scans and 80 guesses with the bonds half made, and refined the lowest, which it also tried at 24 other places. Another learned potential climbed from 32 copies of the lowest tops. DFT tried 2 of the lowest paths, and a lower one may exist. Moves between sites and conformers are taken to be faster than the step. One calculator jumped between all these structures, which is the likely cause of any warning on its trajectory's energy.", "known_errors": ["Against 15 barriers of small molecules on Ru, Rh, Ir and NiAl, derived from measurements (three are those of functionals that match molecular beams, one of them RPBE), the mean absolute error was 0.41 eV (46% of the mean size) in rev-vdW-DF2, 0.50 (55%) in r²SCAN+rVV10, 0.35 (39%) in optB88-vdW and 0.16 (18%) in RPBE. On average rev-vdW-DF2 put the 7 from the gas 0.56 eV (77%) too low, the 5 splittings on the surface 0.29 eV (31%) too low and the 3 recombinations 0.28 eV (22%) too high. In rev-vdW-DF2, 29 differences between them of over 0.2 eV (0.87 on average) were 58% off, and 86% had the right sign. So rev-vdW-DF2 missed our pass mark (0.2 eV and 25%, with differences under 50% off and 85% right in sign). RPBE met it. Trends between faces are barely tested. No measured case had a halogen, a precursor or a large ligand, or was on Mo or a silicide.", "In all 26 whole reactions that were checked against tabulated enthalpies (of metal halides, carbonyls and RuO₄), all four methods put the way from the gaseous precursor to the film too far uphill, by a mean 1.6 to 1.9 eV a molecule (47% to 57% of the mean size). Their spread doesn't show this error, and how it's shared among the steps is unknown.", "A random 162 steps were searched again on PET-MAD alone, about three times as hard and from another seed. In rev-vdW-DF2 its top was over 0.1 eV lower (about 14% of a typical barrier) in 24, and that much higher in 11. Only 10 of the lower ones were converged saddles that lead to the products, and those were at most 0.5 eV lower.", "As a test of the program alone, VASP made r²SCAN+rVV10 single points on the same structures for 1099 steps of smaller fragments without spin. Its barriers differed from our DFT code's by a mean 0.004 eV (0.6% of their mean size), and by at most 0.03."], "outcome": "On the lowest proposed path DFT couldn't converge this step's saddle, so the barrier is only an estimate, which may be too high or too low. The top is no stationary point: DFT relaxed it with its reacting coordinates held where PET-MAD's path was highest, and with springs on any other bond within the adsorbate that was about to part. ", "reaction_energy_eV": {"rev-vdW-DF2": 1.43, "r²SCAN+rVV10": 1.52, "optB88-vdW": 1.47, "RPBE": 1.12, "range": "0.40 eV, 29% of their mean size (0.09 eV without RPBE)", "signs": "agree"}, "in_rev-vdW-DF2": {"apart": {"Ta(CH3O)2(NH2)*": "Ta to 2 N and 4 Ta; O to 1 Ta; N to 1 Ta", "H*": "H to 2 Ta", "Ta(CH3O)(NH2)*": "Ta to 2 N and 4 Ta; N to 1 Ta", "CH3OH*": "O to 1 Ta"}, "at_the_top": {"bonds_to_the_slab_Å": {"Ta1–N(s)": [2.03, 2.12], "Ta1–Ta(s)": [2.8, 3.11, 3.25, 3.27], "O6–Ta(s)": [2.14, 2.35], "N12–Ta(s)": [2.19], "H15–Ta(s)": [2.04, 2.19]}, "own_bonds_Å": {"C2–O6": 1.45, "Ta1–O11": 1.9, "C7–O11": 1.41, "Ta1–N12": 2.16}, "bader_charge_e": -0.25, "bader_charges_e": {"Ta1": 1.77, "C2": 0.42, "O6": -1.12, "C7": 0.54, "O11": -1.17, "N12": -1.29}, "work_function_eV": {"clean": 4.28, "with_it": 3.42}, "d_band_centre_of_the_bonded_atoms_when_clean_eV": 0.94, "largest_move_of_a_slab_atom_Å": 0.18, "wavenumbers_cm-1": "505i 360i 9 41 63 83 104 127 143 156 165 181 195 203 257 289 398 420 487 493 613 701 754 912 1100 1120 1132 1138 1144 1177 1394 1419 1426 1431 1438 1442 1488 2906 2911 2967 2976 2984 2998 3323 3415", "structure_Å": "Ta1 0.00 0.00 1.08; C2 1.13 4.27 2.05; H3 0.62 3.42 2.52; H4 1.89 4.67 2.74; H5 0.38 5.04 1.82; O6 1.79 3.82 0.84; C7 -1.69 0.76 3.73; H8 -2.63 1.09 3.24; H9 -1.23 1.62 4.23; H10 -1.94 0.00 4.48; O11 -0.81 0.22 2.78; N12 2.08 0.24 1.62; H13 2.41 1.13 1.99; H14 2.42 -0.51 2.22; H15 2.33 2.63 0.22; Ta(s) -1.46 0.06 -1.31; Ta(s) 0.51 -2.56 -0.86; Ta(s) 0.55 2.64 -0.77; N(s) 0.61 0.58 -0.87; Ta(s) 2.71 -0.03 -0.46; N(s) -1.01 -1.49 0.14; Ta(s) 2.73 5.18 -0.52; Ta(s) 3.97 2.59 -1.21"}}, "run_times": ["a search for a fragment's poses with the learned potential PET-MAD (110 atoms): 1,420 s on 16 vCPUs (Intel Xeon).", "a search for a step's saddles with the learned potential PET-MAD (111 atoms): 6,517 s on 16 vCPUs (Intel Xeon).", "rev-vdW-DF2 search for a saddle and its ends in our DFT code, with the learned potential PET-MAD choosing the steps, 2 runs (111 atoms): 1,430 to 7,765 s each on 16 vCPUs (AMD EPYC, Intel Xeon).", "rev-vdW-DF2 relaxation of a slab in our DFT code (96 atoms): 72 s on 16 vCPUs (AMD EPYC).", "rev-vdW-DF2 single point on a slab in our DFT code, with a search for lower electronic states, 3 runs (96 to 111 atoms): 88 to 837 s each on 16 vCPUs (AMD EPYC, Intel Xeon).", "r²SCAN+rVV10 single point on a slab in our DFT code, with a search for lower electronic states, 2 runs (96 to 111 atoms): 280 to 359 s each on 16 vCPUs (AMD EPYC).", "optB88-vdW single point on a slab in our DFT code, with a search for lower electronic states, 2 runs (96 to 111 atoms): 127 to 134 s each on 16 vCPUs (Intel Xeon).", "RPBE single point on a slab in our DFT code, with a search for lower electronic states, 2 runs (96 to 111 atoms): 103 to 141 s each on 16 vCPUs (Intel Xeon).", "searches for saddles and their ends with a learned potential, and not DFT (111 atoms): 38 s on one shared H100.", "rev-vdW-DF2 force constants of an adsorbate by finite differences in our DFT code, 3 runs (111 atoms): 903 to 1,105 s each on 16 vCPUs (AMD EPYC)."]}